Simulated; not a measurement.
{"formula": "CaNi2As2", "space_group": "I4/mmm", "property": "plasma frequency and Fermi velocity", "method": {"name": "r²SCAN", "program": "The DFT code and BoltzTraP2 26.3.1", "known_error": "In our tests on 28 metals, its plasma frequencies missed the measured ones by 13% in the median and were mostly too high, most of all in the magnets Fe and FeSn, at 1.7 and 2.6 times the measured."}, "notes": ["BoltzTraP2 interpolated the bands from 264 irreducible k-points. The sums over the Fermi surface are at 300 K, without spin–orbit coupling. The plasma frequency is Drude's, unscreened. All electrons are taken to have one mean free path λ, which isn't calculated. Correlations that make electrons heavier are left out."], "structure": {"cell": {"a": 4.065, "c": 9.884}, "sites": [["Ca", "2a", 0, 0, 0], ["Ni", "4d", 0, 0.5, 0.25], ["As", "4e", 0, 0, 0.3675]], "relaxed_in": "r²SCAN", "starting_structure": "a calculated one from the Materials Project"}, "values": {"plasma_frequency_eV": 4.85, "rms_fermi_velocity_1e5_m_per_s": 5.71, "resistivity_times_mean_free_path_1e-16_ohm_m2": 12.2, "lowest_plasma_frequency_eV": 4.34, "highest_plasma_frequency_eV": 5.75, "resistivity_times_mean_free_path_along_best_axis_1e-16_ohm_m2": 9.53, "resistivity_times_mean_free_path_along_worst_axis_1e-16_ohm_m2": 14.3}, "measured": ["Measured: plasma energy 4.34 eV (single crystal, in the basal plane, 300 K, ab-plane reflectance)."], "ground_state": {"method": "r²SCAN", "program": "dft", "energy_above_hull_meV_per_atom": 0, "magnetic_order": "none"}, "notes_on_the_results": {"notes": ["The plasma frequency is 4.34 eV in the ab plane and 5.75 along c, with a root mean square of 4.85.", "The resistivity times λ is 14.3 × 10⁻¹⁶ Ω m² in the ab plane and 9.53 along c, with a harmonic mean of 12.2."]}, "run_times": {"this_property": ["r²SCAN single point with band energies, 3 runs (5 atoms, 512 k-points): from 9 s (bands at 89 k-points) to 15 s (bands at 320 k-points) on 4 vCPUs (AMD EPYC), summing to 38 s.", "BoltzTraP2, band interpolation and Boltzmann transport, 2 runs (5 atoms): 6 s (4 bands, 89 irreducible k-points) and 7 s (5 bands, 264 irreducible k-points) on 4 vCPUs (AMD EPYC).", "Together these used 3.4 vCPU-minutes."]}}